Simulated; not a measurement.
{"formula": "ZnSnSbAs", "space_group": "Cc", "property": "phonon spectrum", "method": {"name": "harmonic phonons by finite displacements in r²SCAN+rVV10", "program": "The DFT code for the forces and phonopy 4.13 for the dynamical matrices, with our own scripts for the force constants, their interpolation and the sums", "known_error": "In our tests of r²SCAN on insulators without moments, the highest optical frequency at Γ, without any longitudinal shift, was typically 1.3% from the measured one (91 crystals) and the entropy at 298 K 1.2% (62), with nine in ten within about 6 and 4%, but one soft polar mode was 30% too low. Those tests had phonopy's usual interpolation, and not this one, which hasn't been tested against measurement. It's least sure for the softest sound waves, which it can make too stiff or too soft, and so for the displacements, above all in layers, chains or molecules."}, "notes": ["The force constants are from frozen waves at 6 distinct wavevectors, on a superlattice that is at least 12 Å across.", "The band gap in r²SCAN+rVV10 is too small for Born charges, so the LO–TO splitting is left out near Γ, and the top of each band of modes may be too low. So may the highest frequency, and any gap between the bands may be too wide or not be real.", "The sums over the modes are given whether or not the crystal survives to each temperature, and leave out anharmonicity and thermal expansion.", "An instability between the calculated wavevectors could be missed, as could a weak one to a uniform strain.", "The Debye temperature is that of a Debye spectrum with the same mean frequency, and can lie far from the usual one, which rests on the sound waves.", "Wavevectors q are in the reciprocal axes of the conventional cell. After ≡ comes the shortest equivalent one.", "The values leave out spin–orbit coupling.", "The remaining notes are on the crystal's structure and ground state.", "The ground state's two gaps alone don't show whether spin–orbit coupling has inverted the bands.", "With spin–orbit coupling a gap in r²SCAN+rVV10 is usually too narrow, unless the bands are inverted, so it needn't be nearer the real one than the gap without."], "caution": "Some of these results are doubtful; see the notes after them.", "structure": {"cell": {"a": 8.575, "b": 8.574, "c": 7.418, "beta": 125.18}, "sites": [["Zn", "4a", 0, 0.1393, 0], ["Sn", "4a", 0.025, 0.3851, 0.5], ["Sb", "4a", 0.1249, 0.1114, 0.7507], ["As", "4a", 0.1498, 0.3632, 0.2494]], "relaxed_in": "r²SCAN+rVV10", "starting_structure": "a calculated one from the Open Quantum Materials Database"}, "values": {"has_imaginary_modes": false, "highest_frequency_cm-1": 239, "optical_frequencies_at_gamma_cm-1": [54, 54, 74, 77, 78, 79, 155, 156, 158, 158, 170, 182, 188, 192, 194, 210, 212, 215, 222, 229, 237], "frequencies_at_zone_boundary_cm-1": {"q = (1, 0, 1/2)": [41, 41, 43, 43, 53, 53, 76, 76, 125, 125, 156, 156, 181, 181, 182, 182, 192, 192, 212, 212, 219, 219, 234, 234], "q = (1, 0, 0) ≡ (0, 1, 0)": [42, 42, 43, 43, 53, 54, 75, 76, 122, 127, 154, 159, 177, 182, 182, 183, 189, 197, 210, 213, 220, 221, 226, 239], "q = (0, 0, 1/2)": [47, 47, 49, 49, 54, 54, 59, 59, 104, 104, 169, 169, 176, 176, 188, 188, 193, 193, 213, 213, 222, 222, 234, 234], "q = (1/2, 1/2, 1/2)": [48, 54, 59, 62, 64, 66, 79, 82, 98, 117, 140, 145, 169, 173, 184, 186, 190, 196, 213, 215, 220, 223, 229, 236], "q = (1/2, 1/2, 0)": [50, 53, 61, 61, 63, 66, 79, 82, 104, 112, 140, 144, 168, 173, 185, 188, 189, 194, 212, 215, 222, 226, 229, 233]}, "dispersion_cm-1": {"(ζ, 0, 0)": {"ζ = 0": [0, 0, 0, 54, 54, 74, 77, 78, 79, 155, 156, 158, 158, 169, 182, 188, 192, 194, 210, 212, 215, 223, 229, 237], "ζ = 1/4*": [23, 25, 47, 54, 61, 65, 68, 80, 80, 149, 150, 156, 168, 169, 183, 187, 191, 194, 211, 212, 219, 223, 229, 236], "ζ = 1/2*": [38, 40, 53, 54, 54, 74, 74, 77, 97, 138, 143, 144, 174, 178, 183, 186, 190, 195, 212, 213, 222, 223, 231, 232], "ζ = 3/4*": [43, 43, 47, 53, 56, 61, 70, 71, 129, 133, 137, 151, 177, 179, 182, 187, 190, 196, 211, 214, 221, 223, 226, 237], "ζ = 1": [42, 42, 43, 43, 53, 54, 75, 76, 122, 127, 154, 159, 177, 182, 182, 183, 189, 197, 210, 213, 220, 221, 226, 239]}, "(0, ζ, 0)": {"ζ = 0": [0, 0, 0, 54, 54, 74, 77, 78, 79, 155, 156, 158, 158, 169, 182, 188, 192, 194, 210, 212, 215, 223, 229, 237], "ζ = 1/4*": [19, 23, 39, 54, 62, 67, 70, 81, 83, 148, 149, 163, 166, 168, 177, 187, 191, 194, 211, 213, 216, 223, 229, 237], "ζ = 1/2*": [34, 44, 54, 55, 58, 69, 73, 80, 83, 146, 147, 156, 167, 174, 176, 187, 190, 195, 211, 214, 218, 223, 228, 237], "ζ = 3/4*": [43, 46, 48, 54, 55, 57, 64, 83, 103, 141, 151, 155, 171, 179, 181, 188, 188, 196, 210, 215, 218, 222, 226, 238], "ζ = 1": [42, 42, 43, 43, 53, 54, 75, 76, 122, 127, 154, 159, 177, 182, 182, 183, 189, 197, 210, 213, 220, 221, 226, 239]}, "(0, 0, ζ)": {"ζ = 0": [0, 0, 0, 54, 54, 74, 77, 78, 79, 155, 156, 158, 158, 169, 182, 188, 192, 194, 210, 212, 215, 223, 229, 237], "ζ = 1/8*": [16, 16, 27, 54, 54, 71, 73, 75, 75, 158, 158, 161, 161, 162, 186, 188, 192, 194, 211, 212, 217, 223, 229, 237], "ζ = 1/4*": [30, 30, 52, 54, 54, 65, 66, 68, 69, 144, 163, 163, 168, 169, 187, 188, 193, 193, 211, 212, 221, 223, 228, 236], "ζ = 3/8*": [42, 42, 51, 52, 57, 57, 61, 63, 81, 125, 167, 168, 173, 175, 187, 188, 193, 194, 212, 213, 222, 223, 230, 236], "ζ = 1/2": [47, 47, 49, 49, 54, 54, 59, 59, 104, 104, 169, 169, 176, 176, 188, 188, 193, 193, 213, 213, 222, 222, 234, 234]}}, "density_of_states": {"bin_width_cm-1": 20, "percent_of_modes": [0, 2, 18, 13, 3, 2, 4, 8, 8, 17, 11, 14]}, "mean_frequency_cm-1": 143, "mean_frequency_by_element_cm-1": {"Zn": 145, "Sn": 131, "Sb": 125, "As": 170}, "debye_temperature_of_the_mean_frequency_K": 274, "widest_gap_cm-1": 13, "branch_groups": [{"branches": 18, "range_cm-1": [0, 197], "kinetic_energy_percent": {"Sb": 32, "Zn": 27, "Sn": 27, "As": 14}}, {"branches": 6, "range_cm-1": [210, 239], "kinetic_energy_percent": {"As": 59, "Sn": 20, "Zn": 19}}], "zero_point_energy_meV_per_atom": 26.6, "vibrational_free_energy_meV_per_atom": {"50 K": 25, "100 K": 20, "200 K": -4, "298 K": -39, "600 K": -189, "1000 K": -448}, "vibrational_entropy_J_per_K_mol_atoms": {"50 K": 6.0, "100 K": 15.3, "200 K": 29.3, "298 K": 38.6, "600 K": 55.6, "1000 K": 68.3}, "isochoric_heat_capacity_J_per_K_mol_atoms": {"50 K": 9.4, "100 K": 17.4, "200 K": 22.5, "298 K": 23.8, "600 K": 24.6, "1000 K": 24.8}, "isochoric_specific_heat_at_298_K_J_per_g_K": 0.25, "mean_on_site_force_constant_N_per_m": {"Zn": 97, "Sn": 152, "Sb": 139, "As": 149}, "rms_displacement_along_one_axis_at_298_K_Å": {"Zn": 0.118, "Sn": 0.103, "Sb": 0.103, "As": 0.101}, "rms_displacement_along_one_axis_at_0_K_Å": {"Zn": 0.049, "Sn": 0.04, "Sb": 0.039, "As": 0.043}, "rms_displacement_by_axis_at_298_K_Å": {"Zn": {"a": 0.119, "b": 0.119, "c": 0.118}, "Sn": {"a": 0.104, "b": 0.104, "c": 0.102}, "Sb": {"a": 0.102, "b": 0.102, "c": 0.104}, "As": {"a": 0.101, "b": 0.102, "c": 0.1}}}, "ground_state": {"method": "r²SCAN+rVV10", "program": "dft", "energy_above_hull_meV_per_atom": 12, "magnetic_order": "none"}, "notes_on_the_results": {"notes": ["For the interpolation, each force constant is shared among its pair's periodic images, with weights that fall as the seventh power of their distance, and the shares are then adjusted to meet Born and Huang's conditions of rotational invariance and zero stress. That leaves the modes at the superlattice's own wavevectors as they were calculated.", "With so small a gap the electrons are smeared by 0.15 eV, as a metal's are, which can put some of them across it.", "The zone's boundary is listed only where a wave doubles the cell. The softest mode there has 33% of its kinetic energy on Sb, 33% on Sn, 17% on Zn and 17% on As.", "The dispersion's lines are in the reciprocal axes of the conventional cell, and run from Γ up to the wave that doubles the primitive cell. A point with * is interpolated, which is least sure for the lowest branches, and can make a real mode imaginary, or an imaginary one real. Without the LO–TO splitting, its longitudinal modes may be too low at ζ = 0, and any interpolated point is less sure.", "The remaining notes are on the crystal's structure and ground state.", "In r²SCAN+rVV10, a gap as narrow as this crystal's is often half the real one, or less."]}, "run_times": {"this_property": ["r²SCAN+rVV10 single point, 111 runs: from 19 s (8 atoms, 480 k-points) to 82 s (16 atoms, 240 k-points) on 16 vCPUs (AMD EPYC), summing to 98 min.", "phonopy, phonon spectrum and thermal properties from given force constants (8 atoms): 1 s on 4 vCPUs (AMD EPYC).", "phonopy, phonon spectrum and thermal properties from given force constants (8 atoms): 1 s on 1 vCPU (Intel Xeon).", "phonopy, phonon density of states from given force constants (8 atoms): 1 s on 1 vCPU (Intel Xeon).", "phonopy, phonon dispersion from given force constants (8 atoms): 1 s on 1 vCPU (Intel Xeon).", "Together these used 26 vCPU-hours."]}}